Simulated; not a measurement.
{"formula": "MgCr2O4", "space_group": "Cmcm", "property": "a first look at the mean thermal expansion and, from orthorhombic up, each axis's", "method": {"name": "quasi-harmonic phonons in a learned potential, starting from the crystal as relaxed in r²SCAN+U (U = 1 eV on Cr)", "program": "the learned potential PET-OMat", "settings": {"potential": "PET-OMat"}, "run_in": "PET-OMat", "in_general": "The potential, not DFT, relaxes the crystal, whose phonons are calculated with it pulled and pushed. Grüneisen's relation gives the expansion, at the volume of 0 K. A potential's phonons can change erratically with strain. Which axis expands most is often wrong. The potential gives the forces and stresses. Our own scripts relax the crystal and take its compliance and force constants by finite differences, phonopy interpolates those, and the scripts sum over the modes."}, "caution": "Some of these results are doubtful; see the notes after them.", "values": {"mean_linear_thermal_expansion_at_300_K_by_a_learned_potential_in_10⁻⁶/K": null, "mean_linear_thermal_expansion_from_300_to_1000_K_by_a_learned_potential_in_10⁻⁶/K": null, "mean_Grüneisen_parameter_at_300_K_by_a_learned_potential": null, "thermal_pressure_coefficient_at_300_K_by_a_learned_potential_in_MPa/K": null, "Reuss_bulk_modulus_at_300_K_by_a_learned_potential_in_GPa": null, "heat_capacity_at_constant_pressure_at_300_K_by_a_learned_potential_in_J/(K·mol_of_atoms)": null, "thermal_expansion_along_a_at_300_K_by_a_learned_potential_in_10⁻⁶/K": null, "thermal_expansion_along_b_at_300_K_by_a_learned_potential_in_10⁻⁶/K": null, "thermal_expansion_along_c_at_300_K_by_a_learned_potential_in_10⁻⁶/K": null}, "structure": {"cell": {"a": 2.839, "b": 9.535, "c": 9.691}, "sites": [["Mg", "4c", 0, 0.1121, 0.25], ["Cr", "8f", 0, 0.367, 0.0719], ["O", "4a", 0, 0, 0], ["O", "4c", 0, 0.4617, 0.25], ["O", "8f", 0, 0.2718, 0.6142]], "relaxed_in": "r²SCAN+U (U = 1 eV on Cr)", "starting_structure": "a calculated one from the Materials Project"}, "notes_on_the_results": {"notes": ["Thermal expansion, quasi-harmonic to first order, in the learned potential PET-OMat, which learned PBE. The potential itself relaxed the crystal, to 9.89 Å³ per atom, and every value here is for that structure, which DFT didn't relax. The expansion isn't settled, since some modes change so steeply with strain that the approximation fails by 300 K, as it does near a soft mode or in a very anharmonic crystal. Taken at face value it gives a mean linear coefficient of 57.0 × 10⁻⁶/K. The numbers that follow may be far off, and aren't counted as results. The phonons are on a dense mesh, with the crystal pulled and pushed a little. The axes are those of its cell in Cmcm, with a = 2.92, b = 9.67 and c = 9.81 Å. The values along them are very unsure: the length of our pulls alone can part two equivalent directions by 10 × 10⁻⁶/K, as it did when hcp Zr was treated as orthorhombic. It leaves out electrons, spins, defects, melting and other changes of phase, and any anharmonicity beyond the modes' shift with strain. PET-OMat learned the oxides and fluorides of Cr with a Hubbard U. PET-OMat takes no spins as input, and learned mostly from parallel ones.", "At 300 K the mean linear coefficient is 57.0 × 10⁻⁶/K: 79.6 along a, 60.7 along b and 30.9 along c. The mean coefficient is 51.3 at 100 K and 55.0 at 200 K. By 400 K its length along an axis has changed by over 1.7%, beyond which this first-order theory isn't trusted. At face value, and if the crystal stays solid, it gives an average of 58.8 from 300 to 1000 K, which isn't counted as a result. The modes and the stiffness are kept as at 0 K, so a real crystal's coefficient usually rises further when hot.", "At 300 K the coefficient is the mean Grüneisen parameter, 8.99, times the heat capacity, 3.12 J/(K cm³), over three times the bulk modulus, 164.2 GPa by Reuss's bound, all at the volume that zero-point motion gives at 0 K. The first two multiply to the thermal pressure coefficient, by which the pressure rises at fixed volume: 28.10 MPa/K.", "The lowest third of the modes, at 197 cm⁻¹ on average and with 44% of their kinetic energy on Cr, have a Grüneisen parameter of 20.21, and add 52.3 × 10⁻⁶/K to the mean coefficient. For the middle third (400 cm⁻¹, 57% on O) those are 1.22 and 2.5, and for the highest (534 cm⁻¹, 87% on O) 1.31 and 2.2.", "If the cell were held, the thermal pressure would grow by 35.51 along a, 29.03 along b and 20.68 along c, in MPa/K. The compliances that turn that into strain, at the volume of 0 K, are S₁₁ = 2.86, S₂₂ = 3.68, S₃₃ = 3.86, S₁₂ = −0.54, S₁₃ = −0.31 and S₂₃ = −1.31 per TPa.", "Zero-point motion changes the static crystal's volume by +0.92%, and warming to 300 K by a further +4.84%. That takes the bulk modulus from the static crystal's 170.1 GPa to 134.2. The heat capacity at 300 K is 18.8 J/(K·mol of atoms) at constant volume, and 27.4 at constant pressure."]}, "run_times": {"this_calculation": ["The learned potential PET-OMat, relaxation (14 atoms): 14 s on 4 vCPUs (AMD EPYC).", "The learned potential PET-OMat, relaxation, and quasi-harmonic phonons in supercells (14-atom unit cell): 9.2 min on 4 vCPUs (AMD EPYC).", "Together these used 38 vCPU-minutes."]}}